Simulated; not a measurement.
{"formula": "Rb2Ag2SrBr6", "space_group": "C2/m", "property": "orbital make-up of the electronic states", "method": {"name": "r²SCAN+rVV10, with Löwdin's projections of the states", "program": "our DFT code", "known_error": "In our tests on 61 crystals, our DFT code and VASP agreed within 0.05 eV on a centre and 1 point on a share nine times in ten, but another choice of orbitals often changes a share by 10 to 60% of itself, and typically moves a centre by 0.1 eV, or by 0.3 for an early metal's d and 0.7 for a metal's p."}, "notes": ["Our DFT code projects the states on free atoms' orbitals, made orthogonal by Löwdin's method, and our own script averages over energy, so counts and shares are approximate.", "A shell's centre is the mean energy of the middle 80% of its filled states, over all its element's atoms, and its marks are the means around their 10% and 90% points. Its count includes its share of the bonds, so a formally empty shell has one too.", "Energies are from the valence-band top, and states are counted down to −12 eV, or −17 for Rb 4p and Br 4p. A shell may have gaps between its marks, so its centre is a mean and needn't be a level. Weight in a distant band can pull a mark far out, and the centre too.", "The shares of the highest filled and the lowest empty state are means over any states that are degenerate with them. Those within 0.3 eV can differ, since a flatter band nearby can outweigh that state.", "The empty d shell of Sr is projected on for the shares, and not for the counts.", "The d shell of Sr is wide enough to take in part of the neighbours' states, so its weight in the filled states can be too high.", "These states are calculated without spin–orbit coupling, which would split Br 4p and Rb 4p.", "The remaining notes are on the crystal's structure and ground state.", "r²SCAN+rVV10 puts Cu's and Ag's filled d levels too high, so such a compound's gap is typically 1 to 2 eV too narrow, and can close."], "caution": "Some of these results are doubtful; see the notes after them.", "structure": {"cell": {"a": 14.615, "b": 7.857, "c": 7.72, "beta": 118.89}, "sites": [["Rb", "4i", 0.2434, 0, 0.6923], ["Ag", "4i", 0.4295, 0, 0.2965], ["Sr", "2a", 0, 0, 0], ["Br", "4i", 0.2291, 0, 0.1177], ["Br", "8j", 0.064, 0.2567, 0.3277]], "relaxed_in": "r²SCAN+rVV10", "starting_structure": "a calculated one from the Alexandria database"}, "values": {"filled_shells": {"Rb 4p": {"electrons_per_atom": 6.0, "centre_eV": -9.83, "lower_mark_eV": -9.9, "upper_mark_eV": -9.8}, "Ag 4d": {"electrons_per_atom": 9.9, "centre_eV": -2.31, "lower_mark_eV": -3.5, "upper_mark_eV": -0.7}, "Br 4p": {"electrons_per_atom": 5.7, "centre_eV": -1.77, "lower_mark_eV": -3.3, "upper_mark_eV": -0.7}}, "shares_within_0.3_eV_of_the_valence_band_top_percent": {"Br 4p": 65, "Ag 4d": 32, "Sr 4d": 1, "the rest": 2}, "shares_within_0.3_eV_of_the_conduction_band_bottom_percent": {"Br 4p": 11, "Ag 4d": 2, "Sr 4d": 1, "the rest": 86}, "shares_of_the_highest_filled_state_percent": {"Br 4p": 69, "Ag 4d": 30, "the rest": 1}, "shares_of_the_lowest_empty_state_percent": {"Br 4p": 8, "Ag 4d": 2, "the rest": 90}}, "ground_state": {"method": "r²SCAN+rVV10", "program": "our DFT code", "energy_above_hull_meV_per_atom": 80, "magnetic_order": "none"}, "notes_on_the_results": {"notes": ["The highest energy at which Rb 4p holds most of the states is −9.78 eV, and the next band begins 5.80 eV above that.", "The rest of the states lies in shells that aren't named, such as most elements' outer s, or in no orbital, as between the atoms. At the conduction-band bottom it is so large that the named shells are a poor description. Most metals' empty p shells aren't projected on, so their neighbours' counts and shares take in part of that weight."]}, "run_times": {"this_property": ["Our DFT code, r²SCAN+rVV10 single point with density of states, 2 runs (11 atoms, 4×4×4 k-mesh, 648-point k-mesh for the density of states): 44 to 57 s each on 16 vCPUs (Intel Xeon).", "Of these, the runs added for the analysis of the shells (methods run: r²SCAN+rVV10) used 12 vCPU-minutes.", "Of these, the runs added for the analysis of the band edges (methods run: r²SCAN+rVV10) used 15 vCPU-minutes.", "A calculation may also rest on runs that weren't added for it."]}}